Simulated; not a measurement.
{"film": "amorphous Nb₂O₅", "guest": "Na", "method": "Plane-wave PAW DFT in our DFT code, at Γ, in fixed periodic cells with one added atom of the guest. Many starts were proposed by a learned potential, and r²SCAN found every structure here, with a cutoff of 330 eV, coarse grids and a held total spin. Energies are single points at those structures, with a free spin and the program's search for lower electronic states, in r²SCAN, r²SCAN+rVV10 and PBEsol at 570 eV, and in HSE06 and DD-PBE0 at 510 eV. (The cutoffs are smooth, and the program's warnings quote their upper ends, 10% higher.) Another method may prefer another site, spin or path than r²SCAN's. DD-PBE0 is PBE0 with 1/ε∞ of exact exchange, here 0.21. A full shell with a wide gap was tested for a magnetic state only in r²SCAN. There is no spin–orbit coupling, and no thermal or zero-point term. A cell's highest filled and lowest empty Kohn–Sham levels are given where they lie at the guest, shifted for its images, which can put them outside the gap.", "cells": "The film is modelled by 6 periodic cells, with no surface, which were chosen from 8 for a low energy and a wide gap. First the learned potential PET-MAD-S 1.6 quenched them from the melt at a median rate of about 60 K/ps, with springs to keep hot anions from pairing. r²SCAN, in an earlier build of our DFT code, then aged each by keeping whichever of over 100 local disturbances lowered it, and r²SCAN+rVV10 relaxed it to zero stress. This record uses 2 of them.", "check_against_measurements": "We found no measured energy of solution or charge level to check these against. Ten ions' bonds in silica, two silicate glasses and As₂Se₃ were a mean of 3.7% from those in X-ray absorption, and mostly too long, which missed our mark of 3%. The measured ions have compensating charges nearby, which these lack, and six are in a glass of another composition.", "known_errors": "Cells scatter by a median 0.14 eV, and in 10 trials another seed's first search moved the stablest energy by a mean of 0.15 eV (each about 6% of a typical one), and at worst by 0.65 eV. In cells four times as large, 9 energies at charge +1 moved by a mean of 0.02 eV (about 1%), 16 at +2 by 0.10 eV (2%), and 10 at higher charges by 0.25 eV (5%), and at worst by 0.53 eV. About a tenth of charged sites have a potential that is centred away from the guest, and can be further off. VASP's r²SCAN, at the same structures, differed from 21 energies of solution by a mean of 0.04 eV (1.5%). A search twice as hard found a site over 0.1 eV lower for 16 of 81 charges, and ended that much higher for 3. Real films have rarer and deeper sites, and other defects, than a few small cells do, and their density may differ.", "film_alone": {"atoms_in_a_cell": {"Nb": 30, "O": 75}, "density_g_per_cm3": 4.68, "r²SCAN_permittivity_at_Γ_as_a_median_of_three_cells": {"static": 28.26, "optical": 4.8}, "gap_at_Γ_eV": {"r²SCAN": 3.12, "r²SCAN+rVV10": 3.12, "PBEsol": 2.72, "HSE06": 4.12, "DD-PBE0": 4.53}}, "definitions": "An energy of solution is that of moving one atom from its own crystal (bcc Na, relaxed in each semilocal method on a dense mesh), or from the vacuum, to the lowest site found in a cell. Any electrons go to or from the middle of that method's gap. A real contact sets another Fermi level, and each eV higher adds the charge × 1 eV, so a negative energy needn't mean that the metal dissolves. A charge is the whole cell's, and needn't be the guest's oxidation state. Its images are corrected by Kumagai and Oba's scheme. Charges from 0 to +1 were tried. A learned potential relaxed over 100 starts in a cell, in its voids and its bonds, and at each charge r²SCAN relaxed the lowest few and some others. The guest replaces no atom, so a slow reaction with the film could end lower. A charge has values only if r²SCAN leaves no loose electron, hole or spin in the film in at least half of the cells, though the film's own bonds may take up or give a pair of electrons. A level under 0 or over the gap lies in a band. Two of the film's atoms count as bonded up to 0.33 Å over their covalent radii's sum, unless both are Si, Ge, B or P and they share two or more N, O or C neighbours. A bond is listed as broken or made only if their distance also changes by over 0.5 Å, and a metal's contacts with metals, Si or Ge aren't listed.", "stablest_charge_at_mid-gap": {"r²SCAN": "+1", "r²SCAN+rVV10": "+1", "PBEsol": "+1", "HSE06": "+1", "DD-PBE0": "+1"}, "its_mean_energy_of_solution_eV": {"from_its_crystal": {"r²SCAN": -3.56, "r²SCAN+rVV10": -3.67, "PBEsol": -3.2}, "from_the_free_atom": {"r²SCAN": -4.64, "r²SCAN+rVV10": -4.8, "PBEsol": -4.35, "HSE06": -4.58, "DD-PBE0": -4.53}}, "references'_moments_μB": {"the_free_atom": 1.0}, "methods_agree_on": {"the_sign_from_its_crystal": true, "the_sign_from_the_free_atom": true}, "by_charge": {"+1": {"mean_from_its_crystal_eV": {"r²SCAN": -3.56, "r²SCAN+rVV10": -3.67, "PBEsol": -3.2}, "mean_from_the_free_atom_eV": {"r²SCAN": -4.64, "r²SCAN+rVV10": -4.8, "PBEsol": -4.35, "HSE06": -4.58, "DD-PBE0": -4.53}, "r²SCAN_lowest_sites": {"cell 1": {"from_its_crystal_eV": -3.69, "charge_correction_in_that_eV": 0.08, "film's_bonds_changed": {"broken": {"Nb–O": 1}}, "neighbours_Å": "O 2.28, O 2.33, O 2.34, O 2.45, O 2.81", "guest's_Bader_charge_e": 0.91, "cell's_moment_μB": 0, "atoms_within_3.6_Å_of_the_guest_xyz": "O 0.80 1.97 -0.82; O 1.47 -0.52 -1.74; O -1.34 -1.56 1.12; O -0.49 0.71 2.29; O -0.51 -2.38 -1.41; O 1.93 -1.19 2.03; O -2.77 1.00 0.92; Nb -2.08 -0.43 2.42; O 0.74 -3.33 0.70; Nb -1.43 -3.20 0.07; Nb 0.89 -2.13 -2.67; O 2.69 1.84 1.40; O 3.21 -1.54 0.14"}, "cell 2": {"from_its_crystal_eV": -3.44, "charge_correction_in_that_eV": 0.07, "film's_bonds_changed": "none", "neighbours_Å": "O 2.25, O 2.29, O 2.30, O 2.50", "guest's_Bader_charge_e": 0.9, "cell's_moment_μB": 0, "atoms_within_3.6_Å_of_the_guest_xyz": "O -0.98 1.54 1.33; O 0.51 -2.15 0.61; O -1.51 -0.25 -1.72; O -1.35 -1.02 1.84; O 0.79 1.35 -2.54; O 1.62 2.54 0.84; O -0.55 3.08 -1.05; Nb -0.25 3.24 0.95; Nb -1.44 0.57 3.04; Nb -0.34 -0.21 -3.47; Nb 2.06 -2.40 1.49; O 2.15 -0.93 2.65"}}}}, "charges_with_no_value": {"0": "In r²SCAN an electron lies in the film, away from the guest, in most or all of the cells."}, "run_times": ["the guest's starting places, by geometry alone, 2 runs: 7 to 9 s each on 4 vCPUs (AMD EPYC).", "relaxations with a learned potential, and not DFT, 8 runs (106 atoms): 8 to 19 s each on one shared H100.", "relaxations at each charge, in r²SCAN at the searches' cutoff, in our DFT code, 2 runs (106 atoms): 662 to 1,246 s each on 8 vCPUs (AMD EPYC).", "single points in r²SCAN, then r²SCAN+rVV10, then PBEsol, with the search for lower states, in our DFT code, 4 runs (105 to 106 atoms): 90 to 155 s each on 8 vCPUs (AMD EPYC, Intel Xeon).", "single points in HSE06, then DD-PBE0, with the search for lower states, in our DFT code, 4 runs (105 to 106 atoms): 14 to 19 s each on one H200.", "relaxations of the film with the guest taken out, in r²SCAN at the searches' cutoff, in our DFT code, 2 runs (105 atoms): 76 to 80 s each on 4 vCPUs (AMD EPYC).", "the free atom in r²SCAN, in our DFT code (1 atoms): 24 s on 8 vCPUs (AMD EPYC).", "the free atom in r²SCAN+rVV10, in our DFT code (1 atoms): 30 s on 8 vCPUs (AMD EPYC).", "the free atom in PBEsol, in our DFT code (1 atoms): 10 s on 8 vCPUs (AMD EPYC).", "the free atom in HSE06, in our DFT code (1 atoms): 23 s on 8 vCPUs (AMD EPYC).", "the free atom in DD-PBE0, in our DFT code (1 atoms): 45 s on 8 vCPUs (AMD EPYC).", "the guest's own crystal, relaxed in r²SCAN, in our DFT code (1 atoms): 10 s on 8 vCPUs (AMD EPYC).", "the guest's own crystal, relaxed in r²SCAN+rVV10, in our DFT code (1 atoms): 10 s on 8 vCPUs (AMD EPYC).", "the guest's own crystal, relaxed in PBEsol, in our DFT code (1 atoms): 8 s on 8 vCPUs (AMD EPYC)."]}